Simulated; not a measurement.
{"formula": "Hf5PtZn4", "space_group": "P4/mmm", "property": "plasma frequency and Fermi velocity", "method": {"name": "r²SCAN", "program": "The DFT code and BoltzTraP2 26.3.1", "known_error": "In our tests on 28 metals, its plasma frequencies missed the measured ones by 13% in the median and were mostly too high, most of all in the magnets Fe and FeSn, at 1.7 and 2.6 times the measured."}, "notes": ["BoltzTraP2 interpolated the bands from 1890 irreducible k-points. The sums over the Fermi surface are at 300 K, without spin–orbit coupling. The plasma frequency is Drude's, unscreened. All electrons are taken to have one mean free path λ, which isn't calculated. Correlations that make electrons heavier are left out."], "values": {"plasma_frequency_eV": 2.94, "rms_fermi_velocity_1e5_m_per_s": 3.33, "resistivity_times_mean_free_path_1e-16_ohm_m2": 20.4, "lowest_plasma_frequency_eV": 2.14, "highest_plasma_frequency_eV": 3.26, "resistivity_times_mean_free_path_along_best_axis_1e-16_ohm_m2": 16.9, "resistivity_times_mean_free_path_along_worst_axis_1e-16_ohm_m2": 34.2}, "structure": {"cell": {"a": 3.32, "c": 16.114}, "sites": [["Hf", "1a", 0, 0, 0], ["Hf", "2g", 0, 0, 0.1997], ["Hf", "2g", 0, 0, 0.4003], ["Pt", "1d", 0.5, 0.5, 0.5], ["Zn", "2h", 0.5, 0.5, 0.0997], ["Zn", "2h", 0.5, 0.5, 0.2978]], "relaxed_in": "r²SCAN", "starting_structure": "a calculated one from the Alexandria database"}, "ground_state": {"method": "r²SCAN", "program": "dft", "energy_above_hull_meV_per_atom": 55, "magnetic_order": "none"}, "notes_on_the_results": {"notes": ["The plasma frequency is 3.26 eV in the ab plane and 2.14 along c, with a root mean square of 2.94. On their own k-mesh, these sums have 0.53 states per eV and atom at the Fermi level.", "The resistivity times λ is 16.9 × 10⁻¹⁶ Ω m² in the ab plane and 34.2 along c, with a harmonic mean of 20.4."]}, "run_times": {"this_property": ["r²SCAN single point with band energies (10 atoms, 288 k-points, bands at 56 k-points): 27 s on 4 vCPUs (Intel Xeon).", "r²SCAN single point with band energies, 8 runs (10 atoms, 288 k-points): from 10 s (bands at 128 k-points) to 57 s (bands at 1,890 k-points) on 16 vCPUs (AMD EPYC), summing to 3.2 min.", "BoltzTraP2, band interpolation and Boltzmann transport, 5 runs (10 atoms, 6 bands): from 3 s (56 irreducible k-points) to 25 s (1,890 irreducible k-points) on 4 vCPUs (AMD EPYC), summing to 42 s.", "Together these used 57 vCPU-minutes."]}}